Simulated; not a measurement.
{"formula": "CaMgAg", "space_group": "Pnma", "property": "orbital make-up of the electronic states", "method": {"name": "r²SCAN, with Löwdin's projections of the states", "program": "our DFT code", "known_error": "In our tests on 61 crystals, our DFT code and VASP agreed within 0.05 eV on a centre and 1 point on a share nine times in ten, but another choice of orbitals often changes a share by 10 to 60% of itself, and typically moves a centre by 0.1 eV, or by 0.3 for an early metal's d and 0.7 for a metal's p."}, "notes": ["Our DFT code projects the states on free atoms' orbitals, made orthogonal by Löwdin's method, and our own script averages over energy, so counts and shares are approximate.", "A shell's centre is the mean energy of the middle 80% of its filled states, over all its element's atoms, and its marks are the means around their 10% and 90% points. Its count includes its share of the bonds, so a formally empty shell has one too.", "Energies are from the Fermi level, and states are counted down to −12 eV. A shell may have gaps between its marks, so its centre is a mean and needn't be a level. Weight in a distant band can pull a mark far out, and the centre too.", "Densities of states are of both spins, and are converged to about 5%, except beside narrow peaks and in dips. Those at the Fermi level are averaged over about 0.1 eV, so beside a steep edge they take in its tail.", "The empty d shell of Ca is projected on for the shares, and not for the counts.", "The d shell of Ca is wide enough to take in part of the neighbours' states, so its weight at the Fermi level can be too high."], "caution": "Some of these results are doubtful; see the notes after them.", "values": {"filled_shells": {"Ag 4d": {"electrons_per_atom": 9.9, "centre_eV": -5.21, "lower_mark_eV": -5.4, "upper_mark_eV": -5.0}}, "states_at_the_fermi_level_per_eV_per_atom": 0.5, "mean_states_per_eV_per_atom_in_ranges_from_the_fermi_level": {"−1.5 to 0 eV": 0.41, "−0.3 to 0 eV": 0.53, "0 to 0.3 eV": 0.51, "0 to 1.5 eV": 0.62}, "shares_at_the_fermi_level_percent": {"Ca 3d": 36, "Ag 4d": 2, "the rest": 63}, "states_at_the_fermi_level_per_eV_per_atom_of_its_element": {"Ca 3d": 0.53, "Ag 4d": 0.025}}, "structure": {"cell": {"a": 7.489, "b": 4.503, "c": 8.83}, "sites": [["Ca", "4c", 0.0355, 0.25, 0.1763], ["Mg", "4c", 0.1381, 0.25, 0.5589], ["Ag", "4c", 0.2656, 0.25, 0.8718]], "relaxed_in": "r²SCAN", "starting_structure": "a calculated one from the Materials Cloud three-dimensional crystals database, as copied in the data set Massive Atomic Diversity"}, "ground_state": {"method": "r²SCAN", "program": "our DFT code", "energy_above_hull_meV_per_atom": 0, "magnetic_order": "none"}, "notes_on_the_results": {"notes": ["Within 1.5 eV of the Fermi level the density of states, per eV and atom and averaged over about 0.1 eV, is highest (0.77) at +0.95 eV. Within 1.5 eV of the Fermi level it is lowest (0.31) at −1.05 eV.", "The rest of the states lies in shells that aren't named, such as most elements' outer s, or in no orbital, as between the atoms. At the Fermi level it is so large that the named shells are a poor description. Most metals' empty p shells aren't projected on, so their neighbours' counts and shares take in part of that weight."]}, "run_times": {"this_property": ["Our DFT code, r²SCAN single point with density of states, 2 runs (12 atoms, 160 k-points, 1,080-point k-mesh for the density of states): 31 to 37 s each on 16 vCPUs (Intel Xeon).", "Of these, the runs added for the analysis of the shells used 8.3 vCPU-minutes.", "Of these, the runs added for the analysis of the Fermi level used 9.9 vCPU-minutes."]}}